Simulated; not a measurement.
{"formula": "Pd8GaSn2", "space_group": "Immm", "property": "orbital make-up of the electronic states", "method": {"name": "r²SCAN, with Löwdin's projections of the states", "program": "our DFT code", "known_error": "In our tests on 61 crystals, our DFT code and VASP agreed within 0.05 eV on a centre and 1 point on a share nine times in ten, but another choice of orbitals often changes a share by 10 to 60% of itself, and typically moves a centre by 0.1 eV, or by 0.3 for an early metal's d and 0.7 for a metal's p."}, "notes": ["Our DFT code projects the states on free atoms' orbitals, made orthogonal by Löwdin's method, and our own script averages over energy, so counts and shares are approximate.", "A shell's centre is the mean energy of the middle 80% of its filled states, over all its element's atoms, and its marks are the means around their 10% and 90% points. Its count includes its share of the bonds, so a formally empty shell has one too.", "Energies are from the Fermi level, and states are counted down to −12 eV, or −17 for Ga 4s, Ga 4p, Sn 5s and Sn 5p. A shell may have gaps between its marks, so its centre is a mean and needn't be a level. Weight in a distant band can pull a mark far out, and the centre too.", "Densities of states are of both spins, and are converged to about 5%, except beside narrow peaks and in dips. Those at the Fermi level are averaged over about 0.1 eV, so beside a steep edge they take in its tail.", "The rest of the states lies in shells that aren't named, such as most elements' outer s, or in no orbital, as between the atoms. Most metals' empty p shells aren't projected on, so their neighbours' counts and shares take in part of that weight.", "These states are calculated without spin–orbit coupling, which would split Sn 5p."], "values": {"filled_shells": {"Pd 4d": {"electrons_per_atom": 9.4, "centre_eV": -2.89, "lower_mark_eV": -4.8, "upper_mark_eV": -1.2}, "Ga 4s": {"electrons_per_atom": 1.2, "centre_eV": -7.03, "lower_mark_eV": -8.0, "upper_mark_eV": -1.9}, "Ga 4p": {"electrons_per_atom": 2.1, "centre_eV": -3.53, "lower_mark_eV": -5.6, "upper_mark_eV": -0.6}, "Sn 5s": {"electrons_per_atom": 1.3, "centre_eV": -8.18, "lower_mark_eV": -9.5, "upper_mark_eV": -2.2}, "Sn 5p": {"electrons_per_atom": 2.5, "centre_eV": -4.0, "lower_mark_eV": -5.7, "upper_mark_eV": -0.7}}, "states_at_the_fermi_level_per_eV_per_atom": 0.36, "mean_states_per_eV_per_atom_in_ranges_from_the_fermi_level": {"−1.5 to 0 eV": 0.83, "−0.3 to 0 eV": 0.37, "0 to 0.3 eV": 0.37, "0 to 1.5 eV": 0.32}, "shares_at_the_fermi_level_percent": {"Pd 4d": 51, "Sn 5p": 23, "Ga 4p": 9, "Sn 5s": 3, "Ga 4s": 2, "the rest": 13}, "states_at_the_fermi_level_per_eV_per_atom_of_its_element": {"Pd 4d": 0.25, "Ga 4s": 0.06, "Ga 4p": 0.34, "Sn 5s": 0.063, "Sn 5p": 0.46}}, "structure": {"cell": {"a": 4.528, "b": 5.835, "c": 13.501}, "sites": [["Pd", "4g", 0, 0.2505, 0], ["Pd", "4i", 0, 0, 0.1767], ["Pd", "8l", 0, 0.2433, 0.3555], ["Ga", "2b", 0, 0.5, 0.5], ["Sn", "4j", 0.5, 0, 0.3226]], "relaxed_in": "r²SCAN", "starting_structure": "a calculated one from the Alexandria database"}, "ground_state": {"method": "r²SCAN", "program": "our DFT code", "energy_above_hull_meV_per_atom": 70, "magnetic_order": "none"}, "notes_on_the_results": {"notes": ["Within 1.5 eV of the Fermi level the density of states, per eV and atom and averaged over about 0.1 eV, is highest (2.00) at the lower end of that range. Within 1.5 eV of the Fermi level it is lowest (0.27) at +1.15 eV."]}, "run_times": {"this_property": ["Our DFT code, r²SCAN single point with density of states (11 atoms, 8×8×8 k-mesh, 15×15×15 k-mesh for the density of states): 70 s on 16 vCPUs (Intel Xeon)."]}}